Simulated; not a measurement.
{"formula": "Sb4Se3", "space_group": "R-3m", "property": "Seebeck coefficient against doping and temperature", "of": {"carriers": "electrons"}, "method": {"name": "Boltzmann equation at a constant relaxation time, on r²SCAN's bands with spin–orbit coupling and without rVV10", "program": "The DFT code and BoltzTraP2 26.3.1", "known_error": "In our tests on six undoped semimetals at 300 K, it had the wrong sign in four, and missed the measured coefficients by 9 to 177 μV/K. In later tests with the DFT code on ScAs and WSi₂, whose bands overlap by over 1 eV, it had the right signs, and missed their small coefficients by up to 7 μV/K. In our tests on 18 doped crystals with gaps under 1 eV in r²SCAN, it missed 76 measured coefficients by 24 μV/K in the median, and nine in ten by under 100."}, "notes": ["BoltzTraP2 interpolated the bands from 548 k-points that symmetry leaves distinct, and misses further points near the edges by about 3 meV.", "Each mass is that of one parabolic band with as many electrons and the same conductivity or Seebeck coefficient. Those are of the electrons alone, and count the undoped crystal's own among them.", "The values without an axis are for grains of all orientations side by side.", "While one sign of carrier conducts, the coefficient depends on how the relaxation time changes with energy, and not on its length. The second set of values has scattering in proportion to the density of states, which in doped crystals missed measurements by more, nearly always falling short, and sometimes had the wrong sign.", "Doping only moves the Fermi level in the static crystal's bands, which is crude at 10²¹ per cm³. Phonon drag and polarons are left out, and whether the crystal can be so doped or so heated isn't calculated."], "caution": "Some of these results are doubtful; see the notes after them.", "structure": {"cell": {"a": 4.119, "c": 40.618}, "sites": [["Sb", "6c", 0, 0, 0.147], ["Sb", "6c", 0, 0, 0.2885], ["Se", "3a", 0, 0, 0], ["Se", "6c", 0, 0, 0.4153]], "relaxed_in": "r²SCAN+rVV10", "starting_structure": "a calculated one from the Alexandria database"}, "values": {"net_doping_per_cm3": [1e+18, 1e+19, 1e+20, 1e+21], "seebeck_coefficient_microvolt_per_K": {"300 K": [23, -158, -122, -31], "600 K": [16, -23, -165, -61], "900 K": [-2, -15, -114, -85]}, "seebeck_coefficient_with_scattering_by_density_of_states_microvolt_per_K": {"300 K": [110, 20, -51, -14], "600 K": [67, 61, -33, -25], "900 K": [42, 40, 10, -31]}, "seebeck_coefficient_by_axis_microvolt_per_K": {"a": {"300 K": [6, -164, -115, -29], "600 K": [12, -26, -159, -59], "900 K": [-2, -14, -110, -84]}, "c": {"300 K": [85, -129, -154, -34], "600 K": [29, -12, -186, -66], "900 K": [-5, -18, -126, -90]}}, "conductivity_over_relaxation_time_1e18_per_ohm_m_s": {"300 K": [1.6, 2.1, 13, 85], "600 K": [6.7, 6.7, 13, 81], "900 K": [14, 14, 17, 74]}, "conductivity_over_relaxation_time_by_axis_1e18_per_ohm_m_s": {"a": {"300 K": [1.9, 2.5, 16, 92], "600 K": [7.7, 7.7, 15, 88], "900 K": [16, 16, 19, 81]}, "c": {"300 K": [1.0, 1.1, 7.7, 71], "600 K": [4.7, 4.6, 8.8, 67], "900 K": [10, 10, 12, 62]}}, "undoped_seebeck_coefficient_microvolt_per_K": {"300 K": 52, "600 K": 20, "900 K": -1}, "undoped_seebeck_coefficient_with_scattering_by_density_of_states_microvolt_per_K": {"300 K": 113, "600 K": 68, "900 K": 42}, "undoped_seebeck_coefficient_by_axis_microvolt_per_K": {"a": {"300 K": 36, "600 K": 16, "900 K": 0}, "c": {"300 K": 108, "600 K": 33, "900 K": -3}}, "undoped_conductivity_over_relaxation_time_1e18_per_ohm_m_s": {"300 K": 1.6, "600 K": 6.8, "900 K": 14}, "undoped_conductivity_over_relaxation_time_by_axis_1e18_per_ohm_m_s": {"a": {"300 K": 1.9, "600 K": 7.8, "900 K": 16}, "c": {"300 K": 1.1, "600 K": 4.7, "900 K": 10}}, "undoped_carriers_of_each_sign_per_cm3": {"300 K": 3.4e+18, "600 K": 2.1e+19, "900 K": 5.8e+19}, "fermi_level_above_the_conduction_band_bottom_eV": {"300 K": [-0.04, -0.01, 0.08, 0.28], "600 K": [-0.06, -0.05, 0.04, 0.27], "900 K": [-0.07, -0.06, 0.0, 0.25]}, "conductivity_mass_in_electron_masses": {"300 K": [0.18, 0.18, 0.21, 0.33], "600 K": [0.22, 0.23, 0.24, 0.35], "900 K": [0.27, 0.27, 0.28, 0.38]}, "seebeck_mass_in_electron_masses": {"300 K": [0.83, 0.84, 1.0, 1.0], "600 K": [1.0, 1.0, 1.1, 1.0], "900 K": [1.1, 1.1, 1.1, 1.0]}, "highest_power_factor_over_relaxation_time_1e10_W_per_m_K2_s": {"300 K": 21, "600 K": 50, "900 K": 67}, "doping_at_that_power_factor_per_cm3": {"300 K": 2e+20, "600 K": 3e+20, "900 K": 5e+20}, "seebeck_coefficient_at_that_power_factor_microvolt_per_K": {"300 K": -97, "600 K": -128, "900 K": -123}, "with_a_coefficient_of_at_least_100_microvolt_per_K": {"highest_power_factor_over_relaxation_time_1e10_W_per_m_K2_s": {"300 K": 21}, "doping_at_that_power_factor_per_cm3": {"300 K": 2e+20}, "seebeck_coefficient_at_that_power_factor_microvolt_per_K": {"300 K": -101}}, "gap_of_these_bands_eV": 0.05}, "ground_state": {"method": "r²SCAN+rVV10", "program": "dft", "energy_above_hull_meV_per_atom": 21, "magnetic_order": "none"}, "notes_on_the_results": {"notes": ["The undoped crystal's own electrons and holes change the coefficient by 10 μV/K or more up to 10¹⁹ per cm³ at 300 K, up to 10²⁰ at 600 K and up to 10²⁰ at 900 K, and the second set's often at heavier doping and lower temperature too. Those values, of which some even have their sign reversed, hang on the gap, and on giving electrons and holes the same relaxation time. r²SCAN usually makes a gap too narrow. HSE06 gives these bands a gap of 0.04 eV.", "The bands have a gap of 0.05 eV, against an overlap of 0.15 eV without spin–orbit coupling. A narrow gap or an overlap can change much with the method, and these results with it.", "Within 0.3 eV of their bottom, the conduction bands have minima at a point near k = (0.04, 0.05, 1.41) (6 valleys), at a point near k = (0, 0.13, 0.04) (6 valleys, 0.08 eV higher) and at a point near k = (0, 0.36, 1.31) (6 valleys, 0.09 eV higher). Here k is in the reciprocal axes of the conventional cell. Valleys with a barrier of under 15 meV between them count as one.", "If the real crystal has a gap, even HSE06 may leave it too narrow or closed, since the structure was relaxed without one, which can move the bonds that set it.", "The undoped values hang on the gap, and the coefficient above all on the assumption that electrons and holes have the same relaxation time. At 900 K the two sets disagree even in its sign, so the bands alone don't settle it.", "The highest power factor is sought among the dopings of 10¹⁷ to 10²¹ per cm³ that give the coefficient the carriers' own sign, and leave the Fermi level within 0.5 eV of the gap. At 300 K its coefficient is under 100 μV/K in size, so the carriers' own conduction of heat would leave a poor thermoelectric.", "The remaining notes are on the crystal's structure and ground state.", "The ground state's bands, in r²SCAN+rVV10, touch or overlap only slightly, and that functional can close a real gap."]}, "run_times": {"this_property": ["r²SCAN single point, 3 runs (7 atoms): from 7 s (64 k-points) to 16 s (432 k-points) on 4 vCPUs (AMD EPYC), summing to 35 s.", "r²SCAN single point with band energies, 4 runs (7 atoms, 128 k-points): from 13 s (bands at 57 k-points) to 18 s (bands at 89 k-points) on 4 vCPUs (AMD EPYC), summing to 60 s.", "r²SCAN single point with band energies (7 atoms, 128 k-points, bands at 442 k-points): 13 s on 16 vCPUs (AMD EPYC).", "r²SCAN+SOC single point with band energies, 4 runs (7 atoms, 98 k-points): from 14 s (bands at 28 k-points) to 72 s (bands at 267 k-points) on 16 vCPUs (AMD EPYC), summing to 2.5 min.", "BoltzTraP2, band interpolation and Boltzmann transport (7 atoms, 7 bands, 548 irreducible k-points): 13 s on 4 vCPUs (Intel Xeon).", "BoltzTraP2, band interpolation and search for valleys (7 atoms, 7 bands, 548 irreducible k-points): 12 s on 4 vCPUs (Intel Xeon).", "Together these used 51 vCPU-minutes."]}}